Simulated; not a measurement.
{"formula": "NH3BH3", "space_group": "Cmc2_1", "property": "orbital make-up of the electronic states", "method": {"name": "r²SCAN+rVV10, with Löwdin's projections of the states", "program": "our DFT code", "known_error": "In our tests on 61 crystals, our DFT code and VASP agreed within 0.05 eV on a centre and 1 point on a share nine times in ten, but another choice of orbitals often changes a share by 10 to 60% of itself, and typically moves a centre by 0.1 eV, or by 0.3 for an early metal's d and 0.7 for a metal's p."}, "notes": ["Our DFT code projects the states on free atoms' orbitals, made orthogonal by Löwdin's method, and our own script averages over energy, so counts and shares are approximate.", "A shell's centre is the mean energy of the middle 80% of its filled states, over all its element's atoms, and its marks are the means around their 10% and 90% points. Its count includes its share of the bonds, so a formally empty shell has one too.", "What a shell has below the lowest energy that is counted, as in the 2s bands of N, O and F, is left out, so its count can be short.", "Energies are from the valence-band top, and states are counted down to −12 eV. A shell may have gaps between its marks, so its centre is a mean and needn't be a level. Weight in a distant band can pull a mark far out, and the centre too.", "The shares of the highest filled and the lowest empty state are means over any states that are degenerate with them. Those within 0.3 eV can differ, since a flatter band nearby can outweigh that state.", "The remaining notes are on the crystal's structure and ground state.", "In a crystal of molecules, the gap in r²SCAN+rVV10 was typically 35 to 45% narrower than by G₀W₀ in our tests."], "caution": "Some of these results are doubtful; see the notes after them.", "structure": {"cell": {"a": 5.98, "b": 6.585, "c": 6.027}, "sites": [["N", "4a", 0, 0.2166, 0], ["H", "4a", 0, 0.2391, 0.3801], ["H", "4a", 0, 0.3065, 0.8618], ["H", "8b", 0.1378, 0.1259, 0.9887], ["H", "8b", 0.1671, 0.4569, 0.2154], ["B", "4a", 0, 0.3506, 0.2189]], "relaxed_in": "r²SCAN+rVV10", "starting_structure": "a calculated one from the Materials Project"}, "values": {"filled_shells": {"N 2p": {"electrons_per_atom": 4.2, "centre_eV": -5.92, "lower_mark_eV": -7.1, "upper_mark_eV": -2.5}, "H 1s": {"electrons_per_atom": 0.7, "centre_eV": -3.29, "lower_mark_eV": -7.0, "upper_mark_eV": -0.4}, "B 2p": {"electrons_per_atom": 2.5, "centre_eV": -1.2, "lower_mark_eV": -4.0, "upper_mark_eV": -0.4}}, "shares_within_0.3_eV_of_the_valence_band_top_percent": {"H 1s": 52, "B 2p": 45, "N 2p": 3, "the rest": 1}, "shares_within_0.3_eV_of_the_conduction_band_bottom_percent": {"H 1s": 35, "B 2p": 23, "N 2p": 1, "the rest": 41}, "shares_of_the_highest_filled_state_percent": {"H 1s": 51, "B 2p": 46, "N 2p": 3}, "shares_of_the_lowest_empty_state_percent": {"H 1s": 35, "B 2p": 25, "the rest": 40}}, "ground_state": {"method": "r²SCAN+rVV10", "program": "our DFT code", "energy_above_hull_meV_per_atom": 47, "magnetic_order": "none"}, "notes_on_the_results": {"notes": ["The rest of the states lies in shells that aren't named, such as most elements' outer s, or in no orbital, as between the atoms. At the conduction-band bottom it is so large that the named shells are a poor description.", "The remaining notes are on the crystal's structure and ground state.", "The crystal's relaxation began in space group P2_1 with 16 atoms in the primitive cell, and ended within 0.03 Å of the higher symmetry of space group Cmc2_1."]}, "run_times": {"this_property": ["Our DFT code, r²SCAN+rVV10 single point with density of states (16 atoms, 144 k-points, 1,521-point k-mesh for the density of states): 20 s on 16 vCPUs (Intel Xeon)."]}}